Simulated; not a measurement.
{"material": "amorphous AlBO₃ on InGaP₂", "family": "amorphous insulators on silicon, germanium and other cubic channels", "design": {"channel": "InGaP2", "host": "B", "guest": "Al", "share": 0.5, "nitrogen": 0}, "what": "one periodic stack of amorphous AlBO₃ and InGaP₂(001), with two interfaces", "formula": "Al32Ga24In24B32O108P40", "method": "A stack is periodic, with two abrupt interfaces on InGaP₂(001), and has no native oxide, interlayer, hydrogen or fixed charge. Both of the channel's faces end in Ga and In. The insulator has just enough extra anions to take the electrons of the faces' cut bonds. The channel is an unstrained, ordered cell of eight atoms, and not a random alloy. The insulator was melted and quenched between the faces by the learned potential PET-MAD, with every mass set to 25 u, under restraints that keep the channel whole, its back bonds free of anions, the anions apart and the film unpolarised. Then r²SCAN relaxed it for up to about eight steps at one k-point, with the channel's inner planes held, and lined up the two sides by the potentials at their atoms. The insulator's edges are medians over 6 cells of the glass alone, which PET-MAD quenched and r²SCAN relaxed. They are from PBE0 with 1/ε∞ of exact exchange, in one snapshot of PET-MAD's zero-point and 300 K vibrations. The channel's edges are HSE06's at r²SCAN's lattice, with the valence edge raised as spin–orbit coupling raises r²SCAN's. The code is our DFT code, but for the channel's lattice and spin–orbit shift and the glass's ε∞, which are VASP's.", "check_against_measurements": {"summary": "This method failed its check, against internal photoemission from one group on 12 channels and photoemission from seven groups on silicon. Between channels, a change in the insulator's conduction edge over the channel's valence edge was 0.68 eV off (root mean square), where 0.5 was allowed and predicting no change gives 0.70. A change of insulator was 0.69 eV off for electrons, against 0.64, and 0.87 for holes, against 0.92. Without silica, both were about twice as far off as predicting no change. Against internal photoemission, the conduction edges of insulators other than silica lay 0.5 eV too low on silicon, on average, and 0.5 eV too high on germanium. Barriers for holes were 0.7 eV too high on average, and Al₂O₃'s and HfO₂'s on silicon 0.9 to 2.3 eV too high. Nine of the alloy channels weren't compared, SiGe among them. The channel's gap, which the barrier for electrons subtracts, is unchecked, as are the density, the permittivity and the bonds.", "properties": {}}, "caveats": ["The potential feels no long-range field, and it sets where the ions near the interface end up, and so the interface's dipole. Melting eight pairs again in r²SCAN moved their mean barriers by up to 0.7 eV, and the standard errors leave that out.", "A stack has a gap if r²SCAN gives it over 0.3 eV at its one k-point. The others are averaged in, and the mean is unsound if they are the majority.", "By our own rule, a cell is partly crystallised if its cations' strongest Bragg peak is over half a perfect crystal's. Glassy ones have 0.15 to 0.4 of it, and some lie between.", "The hybrid's gaps of these glasses can miss those of real films by about 2 eV either way. Silica's is 9.9 eV against a measured 8.9 (Afanas'ev and Stesmans, 2000)."], "this_stack": {"electron_barrier_ev": 3.666, "hole_barrier_ev": 3.072, "r2scan_gap_at_one_k_point_ev": 2.217}, "mean_of_all_stacks": {"electron_barrier_ev": 3.414, "hole_barrier_ev": 3.325, "percent_with_a_gap": 100.0}, "partly_crystallised": false, "strongest_bragg_peak_of_the_cations": 0.146, "mean_atom_of_the_channel_faces": {"bonds_to_insulator_anions": 2.25, "bonds_to_insulator_cations": 0.188, "bonds_along_the_face": 0.0, "share_with_under_four_bonds": 0.062}, "largest_force_left_ev_angstrom": 0.129, "quench_ps": 13.8, "structure_from_learned_potential": {"lattice_angstrom": [[11.355, 0.0, 0.0], [0.0, 11.355, 0.0], [0.0, 0.0, 32.509]], "sites_fractional": [["Ga", 0.9729, 0.9904, 0.4284], ["In", 0.2595, 0.2585, 0.4392], ["Ga", 0.9985, 0.4922, 0.4324], ["In", 0.2219, 0.7296, 0.4409], ["Ga", 0.5126, 0.0091, 0.434], ["In", 0.7379, 0.2498, 0.4348], ["Ga", 0.4643, 0.4758, 0.4335], ["In", 0.7701, 0.7566, 0.4319], ["P", 0.1157, 0.3654, 0.3925], ["P", 0.384, 0.1254, 0.3939], ["P", 0.1134, 0.8735, 0.3945], ["P", 0.3741, 0.6294, 0.3942], ["P", 0.6055, 0.3748, 0.3922], ["P", 0.8749, 0.1302, 0.3896], ["P", 0.6128, 0.8665, 0.3934], ["P", 0.8912, 0.6224, 0.3894], ["Ga", 0.9987, 0.25, 0.3483], ["In", 0.2505, 0.9998, 0.3502], ["Ga", 0.002, 0.751, 0.3479], ["In", 0.2476, 0.4977, 0.3497], ["Ga", 0.4971, 0.2479, 0.3489], ["In", 0.7438, 0.995, 0.3483], ["Ga", 0.4942, 0.7464, 0.3497], ["In", 0.7465, 0.4974, 0.3494], ["P", 0.1144, 0.125, 0.3056], ["P", 0.3856, 0.375, 0.3056], ["P", 0.1144, 0.625, 0.3056], ["P", 0.3856, 0.875, 0.3056], ["P", 0.6144, 0.125, 0.3056], ["P", 0.8856, 0.375, 0.3056], ["P", 0.6144, 0.625, 0.3056], ["P", 0.8856, 0.875, 0.3056], ["Ga", 0.0, 0.0, 0.262], ["In", 0.25, 0.25, 0.262], ["Ga", 0.0, 0.5, 0.262], ["In", 0.25, 0.75, 0.262], ["Ga", 0.5, 0.0, 0.262], ["In", 0.75, 0.25, 0.262], ["Ga", 0.5, 0.5, 0.262], ["In", 0.75, 0.75, 0.262], ["P", 0.1144, 0.375, 0.2183], ["P", 0.3856, 0.125, 0.2183], ["P", 0.1144, 0.875, 0.2183], ["P", 0.3856, 0.625, 0.2183], ["P", 0.6144, 0.375, 0.2183], ["P", 0.8856, 0.125, 0.2183], ["P", 0.6144, 0.875, 0.2183], ["P", 0.8856, 0.625, 0.2183], ["Ga", 0.0, 0.25, 0.1746], ["In", 0.25, 0.0, 0.1746], ["Ga", 0.0, 0.75, 0.1746], ["In", 0.25, 0.5, 0.1746], ["Ga", 0.5, 0.25, 0.1746], ["In", 0.75, 0.0, 0.1746], ["Ga", 0.5, 0.75, 0.1746], ["In", 0.75, 0.5, 0.1746], ["P", 0.1144, 0.125, 0.131], ["P", 0.3856, 0.375, 0.131], ["P", 0.1144, 0.625, 0.131], ["P", 0.3856, 0.875, 0.131], ["P", 0.6144, 0.125, 0.131], ["P", 0.8856, 0.375, 0.131], ["P", 0.6144, 0.625, 0.131], ["P", 0.8856, 0.875, 0.131], ["Ga", 0.0009, 0.9999, 0.0893], ["In", 0.2546, 0.2464, 0.0878], ["Ga", 0.0092, 0.495, 0.0878], ["In", 0.2513, 0.7483, 0.0859], ["Ga", 0.4985, 0.0041, 0.0862], ["In", 0.7553, 0.2443, 0.0873], ["Ga", 0.5033, 0.4969, 0.0879], ["In", 0.7563, 0.7436, 0.0861], ["P", 0.13, 0.3754, 0.0427], ["P", 0.3891, 0.1317, 0.0409], ["P", 0.1169, 0.8856, 0.0464], ["P", 0.3802, 0.608, 0.0407], ["P", 0.6295, 0.3812, 0.0466], ["P", 0.8925, 0.1189, 0.043], ["P", 0.6218, 0.8832, 0.0436], ["P", 0.8946, 0.6105, 0.0441], ["Ga", 0.02, 0.2397, 0.0031], ["In", 0.2377, 0.0172, 0.9991], ["Ga", 0.9978, 0.7556, 0.0078], ["In", 0.289, 0.4485, 0.9902], ["Ga", 0.5263, 0.2574, 0.0029], ["In", 0.7727, 0.9881, 0.9959], ["Ga", 0.5285, 0.7235, 0.0145], ["In", 0.7796, 0.4716, 0.9957], ["O", 0.4211, 0.2786, 0.7301], ["Al", 0.6087, 0.6192, 0.883], ["O", 0.6518, 0.6416, 0.9933], ["O", 0.2822, 0.6566, 0.5982], ["O", 0.0193, 0.0555, 0.7006], ["O", 0.8194, 0.7906, 0.6028], ["O", 0.0818, 0.1259, 0.8699], ["O", 0.8522, 0.791, 0.8112], ["B", 0.6638, 0.1563, 0.677], ["O", 0.7764, 0.4432, 0.7093], ["O", 0.0322, 0.4038, 0.7285], ["O", 0.1839, 0.5057, 0.8612], ["O", 0.7168, 0.0248, 0.9337], ["Al", 0.1339, 0.4465, 0.9123], ["Al", 0.0688, 0.9302, 0.7325], ["O", 0.3365, 0.2011, 0.6342], ["Al", 0.4364, 0.1368, 0.7167], ["O", 0.7219, 0.6228, 0.4768], ["Al", 0.8959, 0.1098, 0.7447], ["Al", 0.244, 0.1841, 0.5476], ["Al", 0.4271, 0.1872, 0.8899], ["O", 0.7592, 0.0026, 0.5237], ["O", 0.5937, 0.738, 0.8434], ["Al", 0.1978, 0.0196, 0.8637], ["O", 0.2943, 0.7788, 0.4959], ["B", 0.4465, 0.1457, 0.5521], ["Al", 0.1638, 0.7299, 0.5823], ["B", 0.1356, 0.7984, 0.8332], ["O", 0.4716, 0.1982, 0.8376], ["Al", 0.5166, 0.0693, 0.8116], ["B", 0.6216, 0.4958, 0.8041], ["O", 0.963, 0.9795, 0.7689], ["O", 0.0826, 0.6157, 0.4656], ["O", 0.6625, 0.6712, 0.685], ["O", 0.6555, 0.9141, 0.619], ["O", 0.7311, 0.357, 0.9485], ["O", 0.399, 0.4456, 0.6185], ["B", 0.1914, 0.6783, 0.9487], ["Al", 0.3337, 0.5684, 0.6353], ["B", 0.5658, 0.84, 0.822], ["Al", 0.1635, 0.2076, 0.9235], ["B", 0.0607, 0.0489, 0.6602], ["O", 0.8906, 0.3893, 0.4549], ["B", 0.9213, 0.4546, 0.6281], ["O", 0.1081, 0.4809, 0.5187], ["O", 0.1907, 0.2028, 0.4955], ["O", 0.9041, 0.671, 0.6807], ["Al", 0.5446, 0.9517, 0.6523], ["O", 0.0711, 0.3121, 0.8924], ["O", 0.9185, 0.785, 0.9061], ["O", 0.8169, 0.5097, 0.6315], ["B", 0.2708, 0.132, 0.6591], ["O", 0.108, 0.1, 0.5565], ["Al", 0.4889, 0.3624, 0.837], ["O", 0.6701, 0.0872, 0.8104], ["O", 0.4408, 0.5412, 0.7411], ["O", 0.9259, 0.3343, 0.9701], ["O", 0.3354, 0.9132, 0.9623], ["Al", 0.6704, 0.117, 0.5108], ["Al", 0.441, 0.3997, 0.7585], ["B", 0.386, 0.8518, 0.4987], ["O", 0.8519, 0.1723, 0.791], ["O", 0.4457, 0.8502, 0.5411], ["O", 0.7576, 0.0284, 0.7281], ["O", 0.4562, 0.3689, 0.9659], ["O", 0.2843, 0.7327, 0.9308], ["O", 0.833, 0.8996, 0.6777], ["O", 0.2836, 0.1406, 0.897], ["O", 0.0714, 0.9009, 0.8399], ["O", 0.8157, 0.4981, 0.5269], ["O", 0.5351, 0.5318, 0.4796], ["O", 0.2053, 0.9282, 0.7539], ["O", 0.3481, 0.3986, 0.4571], ["O", 0.1542, 0.1094, 0.6457], ["B", 0.0809, 0.5065, 0.7442], ["B", 0.6954, 0.6626, 0.9541], ["O", 0.9793, 0.0611, 0.4818], ["O", 0.9742, 0.2913, 0.5315], ["Al", 0.3571, 0.9239, 0.5812], ["O", 0.803, 0.6036, 0.9477], ["O", 0.8799, 0.2628, 0.7136], ["O", 0.7465, 0.2529, 0.5001], ["O", 0.8444, 0.0344, 0.8472], ["B", 0.9619, 0.3572, 0.6999], ["O", 0.6391, 0.7216, 0.9251], ["O", 0.4609, 0.7122, 0.7006], ["B", 0.0879, 0.2421, 0.8571], ["O", 0.012, 0.97, 0.6321], ["O", 0.6727, 0.2642, 0.6946], ["B", 0.8006, 0.6057, 0.5118], ["Al", 0.928, 0.9177, 0.819], ["O", 0.5323, 0.5233, 0.9211], ["Al", 0.3391, 0.3206, 0.6018], ["O", 0.6221, 0.1382, 0.9828], ["B", 0.6195, 0.0963, 0.9429], ["O", 0.415, 0.9267, 0.6284], ["B", 0.4017, 0.6084, 0.7106], ["O", 0.12, 0.1424, 0.9708], ["O", 0.191, 0.5555, 0.9479], ["Al", 0.076, 0.9682, 0.5813], ["B", 0.5999, 0.6236, 0.487], ["O", 0.5884, 0.8706, 0.6989], ["O", 0.0121, 0.5549, 0.8934], ["O", 0.5715, 0.5023, 0.844], ["O", 0.0395, 0.8082, 0.699], ["B", 0.7855, 0.0004, 0.6856], ["O", 0.3071, 0.5824, 0.6864], ["O", 0.9919, 0.4673, 0.595], ["O", 0.882, 0.8783, 0.4574], ["Al", 0.9302, 0.816, 0.6484], ["B", 0.9197, 0.8665, 0.9354], ["O", 0.5009, 0.9309, 0.835], ["O", 0.6202, 0.1065, 0.4584], ["O", 0.9655, 0.3791, 0.6593], ["O", 0.1575, 0.4987, 0.7748], ["B", 0.7036, 0.8289, 0.5972], ["O", 0.2249, 0.9092, 0.8992], ["O", 0.8512, 0.2154, 0.9135], ["O", 0.0864, 0.6925, 0.8445], ["O", 0.3603, 0.3969, 0.8079], ["Al", 0.8533, 0.3627, 0.5067], ["B", 0.7843, 0.1055, 0.8157], ["Al", 0.8763, 0.6401, 0.9007], ["O", 0.22, 0.3445, 0.9424], ["B", 0.5518, 0.7837, 0.5392], ["O", 0.5338, 0.1169, 0.9167], ["Al", 0.8446, 0.0689, 0.9015], ["O", 0.6927, 0.5745, 0.7872], ["O", 0.9737, 0.8969, 0.5481], ["O", 0.2071, 0.8818, 0.5785], ["O", 0.6253, 0.8407, 0.7839], ["O", 0.0825, 0.683, 0.5376], ["O", 0.4233, 0.932, 0.4719], ["O", 0.1023, 0.7372, 0.9664], ["O", 0.4561, 0.3444, 0.8929], ["B", 0.9993, 0.6937, 0.7057], ["B", 0.7702, 0.3265, 0.7066], ["Al", 0.2088, 0.4156, 0.8144], ["O", 0.2751, 0.0154, 0.8167], ["B", 0.2821, 0.8574, 0.93], ["O", 0.3517, 0.0631, 0.5547], ["B", 0.575, 0.7427, 0.6962], ["O", 0.3111, 0.0815, 0.6934], ["B", 0.2431, 0.9215, 0.7931], ["Al", 0.0723, 0.3911, 0.56], ["O", 0.1279, 0.2863, 0.822], ["B", 0.4885, 0.4167, 0.9263], ["Al", 0.0466, 0.1657, 0.5119], ["O", 0.5552, 0.0994, 0.6767], ["B", 0.8332, 0.2986, 0.9423], ["O", 0.8508, 0.7057, 0.5236], ["O", 0.5045, 0.0484, 0.7563], ["B", 0.0928, 0.5929, 0.5088], ["O", 0.7661, 0.6142, 0.8652], ["O", 0.2367, 0.8074, 0.8119], ["O", 0.5779, 0.3888, 0.788], ["O", 0.7581, 0.0953, 0.6604], ["B", 0.0948, 0.5905, 0.8637], ["O", 0.6365, 0.7693, 0.5671], ["O", 0.3954, 0.2559, 0.5541], ["O", 0.884, 0.8408, 0.9771], ["O", 0.557, 0.7285, 0.5018], ["Al", 0.9348, 0.7491, 0.5653], ["Al", 0.625, 0.9497, 0.7463], ["O", 0.0296, 0.7474, 0.61], ["Al", 0.7363, 0.6968, 0.8175], ["O", 0.0497, 0.618, 0.7315], ["Al", 0.777, 0.5722, 0.6786], ["Al", 0.8874, 0.9478, 0.5067], ["O", 0.5568, 0.1188, 0.5461], ["O", 0.9422, 0.9817, 0.9283], ["O", 0.1963, 0.3128, 0.5766]]}, "structure_after_r2scan": {"lattice_angstrom": [[11.355, 0.0, 0.0], [0.0, 11.355, 0.0], [0.0, 0.0, 32.509]], "sites_fractional": [["Ga", 0.9735, 0.9935, 0.4293], ["In", 0.2626, 0.2604, 0.4407], ["Ga", 0.999, 0.4949, 0.4335], ["In", 0.2233, 0.7312, 0.4409], ["Ga", 0.5115, 0.0104, 0.434], ["In", 0.7371, 0.2497, 0.435], ["Ga", 0.4648, 0.4806, 0.435], ["In", 0.7713, 0.7585, 0.4329], ["P", 0.1163, 0.3661, 0.3939], ["P", 0.3846, 0.128, 0.3937], ["P", 0.1135, 0.8758, 0.3951], ["P", 0.3728, 0.6296, 0.3939], ["P", 0.6061, 0.3785, 0.3933], ["P", 0.8757, 0.1322, 0.3899], ["P", 0.6121, 0.866, 0.3942], ["P", 0.8922, 0.6248, 0.39], ["Ga", 0.0001, 0.2511, 0.3484], ["In", 0.2512, 0.0007, 0.3503], ["Ga", 0.0029, 0.7524, 0.3481], ["In", 0.2471, 0.4969, 0.3497], ["Ga", 0.4986, 0.2503, 0.3493], ["In", 0.744, 0.9949, 0.3489], ["Ga", 0.4945, 0.7463, 0.3495], ["In", 0.7477, 0.4986, 0.3498], ["P", 0.1144, 0.125, 0.3056], ["P", 0.3856, 0.375, 0.3056], ["P", 0.1144, 0.625, 0.3056], ["P", 0.3856, 0.875, 0.3056], ["P", 0.6144, 0.125, 0.3056], ["P", 0.8856, 0.375, 0.3056], ["P", 0.6144, 0.625, 0.3056], ["P", 0.8856, 0.875, 0.3056], ["Ga", 0.0, 0.0, 0.262], ["In", 0.25, 0.25, 0.262], ["Ga", 0.0, 0.5, 0.262], ["In", 0.25, 0.75, 0.262], ["Ga", 0.5, 0.0, 0.262], ["In", 0.75, 0.25, 0.262], ["Ga", 0.5, 0.5, 0.262], ["In", 0.75, 0.75, 0.262], ["P", 0.1144, 0.375, 0.2183], ["P", 0.3856, 0.125, 0.2183], ["P", 0.1144, 0.875, 0.2183], ["P", 0.3856, 0.625, 0.2183], ["P", 0.6144, 0.375, 0.2183], ["P", 0.8856, 0.125, 0.2183], ["P", 0.6144, 0.875, 0.2183], ["P", 0.8856, 0.625, 0.2183], ["Ga", 0.0, 0.25, 0.1746], ["In", 0.25, 0.0, 0.1746], ["Ga", 0.0, 0.75, 0.1746], ["In", 0.25, 0.5, 0.1746], ["Ga", 0.5, 0.25, 0.1746], ["In", 0.75, 0.0, 0.1746], ["Ga", 0.5, 0.75, 0.1746], ["In", 0.75, 0.5, 0.1746], ["P", 0.1144, 0.125, 0.131], ["P", 0.3856, 0.375, 0.131], ["P", 0.1144, 0.625, 0.131], ["P", 0.3856, 0.875, 0.131], ["P", 0.6144, 0.125, 0.131], ["P", 0.8856, 0.375, 0.131], ["P", 0.6144, 0.625, 0.131], ["P", 0.8856, 0.875, 0.131], ["Ga", 0.9995, 0.0012, 0.0895], ["In", 0.2529, 0.2475, 0.0874], ["Ga", 0.0077, 0.4961, 0.0879], ["In", 0.2502, 0.7489, 0.0858], ["Ga", 0.4971, 0.0053, 0.0861], ["In", 0.7536, 0.2458, 0.0874], ["Ga", 0.5016, 0.4986, 0.0877], ["In", 0.7537, 0.7449, 0.0857], ["P", 0.1248, 0.3753, 0.043], ["P", 0.387, 0.1324, 0.0403], ["P", 0.1155, 0.8875, 0.0466], ["P", 0.3773, 0.6091, 0.0405], ["P", 0.6271, 0.3825, 0.0466], ["P", 0.8882, 0.118, 0.0433], ["P", 0.6182, 0.8841, 0.0431], ["P", 0.8931, 0.612, 0.0442], ["Ga", 0.0139, 0.239, 0.0035], ["In", 0.235, 0.0176, 0.9982], ["Ga", 0.9932, 0.7603, 0.0084], ["In", 0.2818, 0.451, 0.991], ["Ga", 0.5233, 0.2597, 0.0028], ["In", 0.7653, 0.9915, 0.9956], ["Ga", 0.5232, 0.726, 0.0131], ["In", 0.7756, 0.4743, 0.9961], ["O", 0.4213, 0.2873, 0.7319], ["Al", 0.6005, 0.6268, 0.8853], ["O", 0.6499, 0.6418, 0.9951], ["O", 0.2869, 0.6818, 0.6021], ["O", 0.011, 0.0583, 0.7016], ["O", 0.8145, 0.7962, 0.6034], ["O", 0.0775, 0.1309, 0.8706], ["O", 0.8454, 0.7956, 0.8138], ["B", 0.6597, 0.1549, 0.6775], ["O", 0.7655, 0.445, 0.7091], ["O", 0.0175, 0.413, 0.7317], ["O", 0.1779, 0.5105, 0.8629], ["O", 0.707, 0.0247, 0.9326], ["Al", 0.1252, 0.4509, 0.9134], ["Al", 0.063, 0.9313, 0.7329], ["O", 0.3282, 0.2205, 0.6387], ["Al", 0.4358, 0.1455, 0.7185], ["O", 0.7176, 0.6224, 0.4767], ["Al", 0.8895, 0.1055, 0.7438], ["Al", 0.2415, 0.1926, 0.5498], ["Al", 0.4204, 0.1939, 0.89], ["O", 0.7524, 0.003, 0.5238], ["O", 0.5864, 0.7484, 0.8458], ["Al", 0.1929, 0.0241, 0.8646], ["O", 0.2975, 0.7786, 0.4956], ["B", 0.4438, 0.1529, 0.5539], ["Al", 0.1619, 0.7364, 0.5831], ["B", 0.1306, 0.8026, 0.8336], ["O", 0.4605, 0.2081, 0.8374], ["Al", 0.5205, 0.0829, 0.8128], ["B", 0.6146, 0.5054, 0.8057], ["O", 0.9554, 0.9764, 0.7688], ["O", 0.0828, 0.6204, 0.4662], ["O", 0.659, 0.6725, 0.6846], ["O", 0.6466, 0.9116, 0.6229], ["O", 0.7239, 0.364, 0.9479], ["O", 0.3964, 0.464, 0.618], ["B", 0.1811, 0.6811, 0.9489], ["Al", 0.345, 0.5915, 0.6379], ["B", 0.5609, 0.8499, 0.8236], ["Al", 0.1579, 0.2122, 0.924], ["B", 0.0558, 0.0545, 0.6612], ["O", 0.8912, 0.3925, 0.4559], ["B", 0.9201, 0.4588, 0.629], ["O", 0.1042, 0.4854, 0.5191], ["O", 0.1903, 0.2083, 0.4971], ["O", 0.899, 0.6725, 0.6806], ["Al", 0.5298, 0.9517, 0.653], ["O", 0.0621, 0.3164, 0.8938], ["O", 0.9124, 0.7911, 0.907], ["O", 0.8133, 0.5102, 0.6315], ["B", 0.266, 0.1446, 0.6621], ["O", 0.104, 0.108, 0.5582], ["Al", 0.4813, 0.3713, 0.838], ["O", 0.6675, 0.1176, 0.8192], ["O", 0.4308, 0.554, 0.7406], ["O", 0.9158, 0.3327, 0.9711], ["O", 0.3297, 0.9036, 0.9636], ["Al", 0.6662, 0.1196, 0.5108], ["Al", 0.4347, 0.4114, 0.7595], ["B", 0.3844, 0.857, 0.4983], ["O", 0.8493, 0.1727, 0.7892], ["O", 0.4434, 0.8571, 0.5409], ["O", 0.7459, 0.0226, 0.728], ["O", 0.4511, 0.3734, 0.9667], ["O", 0.2729, 0.7303, 0.9285], ["O", 0.8269, 0.8978, 0.678], ["O", 0.2782, 0.1452, 0.8978], ["O", 0.0663, 0.9049, 0.8407], ["O", 0.8065, 0.4972, 0.5276], ["O", 0.5165, 0.5637, 0.4793], ["O", 0.1996, 0.9315, 0.7539], ["O", 0.3622, 0.3903, 0.4605], ["O", 0.1504, 0.1163, 0.6486], ["B", 0.0683, 0.5147, 0.7473], ["B", 0.6929, 0.6661, 0.9561], ["O", 0.9772, 0.0663, 0.4828], ["O", 0.9724, 0.296, 0.5325], ["Al", 0.3493, 0.9285, 0.5802], ["O", 0.8004, 0.6085, 0.9487], ["O", 0.8733, 0.267, 0.713], ["O", 0.7459, 0.253, 0.5004], ["O", 0.8441, 0.04, 0.8472], ["B", 0.9547, 0.3635, 0.7016], ["O", 0.6331, 0.7266, 0.9281], ["O", 0.4499, 0.6798, 0.6802], ["B", 0.0821, 0.2475, 0.8583], ["O", 0.0084, 0.9762, 0.6326], ["O", 0.6667, 0.2637, 0.6942], ["B", 0.7953, 0.6048, 0.5123], ["Al", 0.9234, 0.9211, 0.8198], ["O", 0.5219, 0.5309, 0.9225], ["Al", 0.3348, 0.3361, 0.6042], ["O", 0.6203, 0.1408, 0.9826], ["B", 0.6129, 0.0991, 0.9426], ["O", 0.402, 0.9352, 0.6281], ["B", 0.3819, 0.5975, 0.7069], ["O", 0.1167, 0.145, 0.9712], ["O", 0.1753, 0.5587, 0.9507], ["Al", 0.0698, 0.9743, 0.5812], ["B", 0.5969, 0.6423, 0.4862], ["O", 0.5579, 0.8568, 0.699], ["O", 0.0046, 0.5607, 0.8937], ["O", 0.5641, 0.5113, 0.8455], ["O", 0.0335, 0.8108, 0.6986], ["B", 0.7784, 0.998, 0.6856], ["O", 0.2824, 0.5691, 0.6869], ["O", 0.9912, 0.4733, 0.5962], ["O", 0.8806, 0.8829, 0.458], ["Al", 0.9269, 0.8186, 0.6485], ["B", 0.9132, 0.8715, 0.9366], ["O", 0.5008, 0.9445, 0.8359], ["O", 0.6184, 0.1087, 0.4584], ["O", 0.9646, 0.3879, 0.6612], ["O", 0.1471, 0.5068, 0.7771], ["B", 0.6976, 0.8317, 0.5992], ["O", 0.2212, 0.9146, 0.9001], ["O", 0.8397, 0.2171, 0.9137], ["O", 0.0819, 0.697, 0.8451], ["O", 0.3537, 0.4085, 0.8084], ["Al", 0.8507, 0.3643, 0.5073], ["B", 0.7835, 0.1165, 0.8176], ["Al", 0.8701, 0.6466, 0.9014], ["O", 0.2152, 0.3493, 0.9423], ["B", 0.5526, 0.797, 0.539], ["O", 0.5246, 0.1237, 0.9177], ["Al", 0.8353, 0.0708, 0.9018], ["O", 0.685, 0.5843, 0.7886], ["O", 0.9675, 0.9021, 0.5484], ["O", 0.1996, 0.8892, 0.5767], ["O", 0.6197, 0.8458, 0.7853], ["O", 0.0828, 0.6875, 0.5383], ["O", 0.4162, 0.941, 0.4722], ["O", 0.0973, 0.7474, 0.9665], ["O", 0.4503, 0.3509, 0.8936], ["B", 0.9907, 0.6974, 0.7066], ["B", 0.7636, 0.3282, 0.706], ["Al", 0.2025, 0.4233, 0.8157], ["O", 0.2665, 0.0203, 0.817], ["B", 0.2756, 0.8553, 0.93], ["O", 0.3481, 0.0706, 0.5558], ["B", 0.5604, 0.7311, 0.6891], ["O", 0.3094, 0.0909, 0.6957], ["B", 0.2364, 0.9265, 0.7934], ["Al", 0.069, 0.3969, 0.5607], ["O", 0.1247, 0.293, 0.8237], ["B", 0.4811, 0.4227, 0.9274], ["Al", 0.0458, 0.1712, 0.5127], ["O", 0.551, 0.0966, 0.6781], ["B", 0.8235, 0.3008, 0.9425], ["O", 0.8481, 0.7037, 0.5242], ["O", 0.5071, 0.0548, 0.7575], ["B", 0.0917, 0.598, 0.5093], ["O", 0.7568, 0.6212, 0.8671], ["O", 0.2311, 0.812, 0.812], ["O", 0.5703, 0.4001, 0.7888], ["O", 0.7542, 0.0947, 0.6611], ["B", 0.0888, 0.5956, 0.8646], ["O", 0.6299, 0.7748, 0.5689], ["O", 0.3941, 0.2626, 0.5583], ["O", 0.8778, 0.8446, 0.9782], ["O", 0.5715, 0.7546, 0.5001], ["Al", 0.9301, 0.754, 0.5654], ["Al", 0.6116, 0.9418, 0.7441], ["O", 0.0255, 0.7529, 0.6099], ["Al", 0.7282, 0.7045, 0.8197], ["O", 0.035, 0.6268, 0.7355], ["Al", 0.773, 0.5724, 0.6782], ["Al", 0.8828, 0.9542, 0.5069], ["O", 0.5534, 0.1252, 0.5464], ["O", 0.9335, 0.9876, 0.9299], ["O", 0.1939, 0.3222, 0.5777]]}, "definitions": "The barrier for holes is the channel's valence edge less the insulator's, and that for electrons is the insulator's conduction edge less the channel's. By our own rule, the glass's valence edge passes over one filled level for every 20 anions, which in oxides usually puts it 0.2 to 0.7 eV under the highest, and with nitrogen can put it further. Its conduction edge passes over up to as many empty levels that are spread over fewer than ten atoms.", "run_times": ["r²SCAN and HSE06 on the channel's crystal in our DFT code (8 atoms): 85 s on 16 vCPUs (Intel Xeon).", "melt, quench and vibrations of the glass with PET-MAD, 6 runs (130 atoms): 977 to 2,703 s each on 4 vCPUs (AMD EPYC, Intel Xeon).", "r²SCAN relaxation of the glass in our DFT code, 6 runs (130 atoms): 220 to 573 s each on 16 vCPUs (AMD EPYC, Intel Xeon).", "levels of the glass in our DFT code, once with HSE06 and twice with dielectric-dependent PBE0, 6 runs (130 atoms): 246 to 554 s each on 16 vCPUs (AMD EPYC, Intel Xeon).", "melt and quench of the insulator on the channel with PET-MAD, 10 runs (260 atoms): 550 to 1,714 s each on 16 vCPUs (AMD EPYC, Intel Xeon).", "r²SCAN relaxation of the stack in our DFT code, 10 runs (260 atoms): 220 to 495 s each on 16 vCPUs (AMD EPYC, Intel Xeon)."]}